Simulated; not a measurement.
{"formula": "ReTe2", "space_group": "P-1", "property": "band gap under pressure", "method": {"name": "r²SCAN+rVV10, from cells of slightly less and more volume with the shape and atoms relaxed, at 0 K", "program": "dft", "known_error": "In our tests of r²SCAN on nine mostly stiff crystals without moments, the gap's dE/d ln V was on average 1.0 eV from the measured one and its dE/dP 7 meV per GPa, though a soft crystal's error per GPa can be many times that."}, "notes": ["Its molecules, chains or layers are only weakly bound to one another, so the modulus, and any slope per GPa, is rough.", "The slopes leave out spin–orbit coupling, which can change them.", "The remaining notes are on the crystal's structure and ground state.", "Without spin–orbit coupling, a narrow gap in r²SCAN+rVV10 of a compound of Sb, Te, Hg or Tl can be too wide as well as too narrow."], "structure": {"cell": {"a": 7.038, "b": 7.18, "c": 7.359, "alpha": 92.04, "beta": 104.47, "gamma": 118.98}, "sites": [["Re", "2i", 0.0133, 0.202, 0.0043], ["Re", "2i", 0.4287, 0.1787, 0.01], ["Te", "2i", 0.2209, 0.8366, 0.744], ["Te", "2i", 0.2505, 0.1168, 0.2946], ["Te", "2i", 0.2528, 0.6362, 0.1875], ["Te", "2i", 0.2782, 0.394, 0.785]], "relaxed_in": "r²SCAN+rVV10", "starting_structure": "a calculated one from the Alexandria database"}, "values": {"gap_slope_with_pressure_meV_per_GPa": -152, "gap_slope_with_log_volume_eV": 4.74, "least_direct_gap_slope_with_log_volume_eV": 3.26, "hydrostatic_bulk_modulus_GPa": 31.2}, "ground_state": {"method": "r²SCAN+rVV10", "program": "dft", "energy_above_hull_meV_per_atom": 57, "band_gap_eV": 0.55, "band_gap_with_spin_orbit_eV": 0.48, "magnetic_order": "none"}, "notes_on_the_results": {"notes": ["With 2% less and more volume (steps of 0.02 in ln V), and the shape and atoms relaxed, the pressure changes by +0.70 and −0.54 GPa, which is a bulk modulus of 31.2 GPa. Each 1% of volume changes a by 0.10%, b by 0.10% and c by 0.76%, and the angles too.", "The r²SCAN+rVV10 gap changes by −99 meV when squeezed and by +90 meV when stretched, so dE/d ln V is 4.74 eV and dE/dP is −152.0 meV per GPa.", "The least direct gap changes by −67 meV when squeezed and by +63 meV when stretched, so its dE/d ln V is 3.26 eV and its dE/dP is −104.7 meV per GPa."]}, "run_times": {"this_property": ["r²SCAN+rVV10 relaxation in a fixed cell, 11 runs (12 atoms, 150 k-points): from 21 s (1 step) to 53 s (6 steps) on 16 vCPUs (AMD EPYC), summing to 6.6 min.", "r²SCAN+rVV10 single point with band energies, 3 runs (12 atoms, bands at 41 k-points): from 12 s to 14 s (both of those: 90 k-points) on 16 vCPUs (AMD EPYC), summing to 40 s.", "Together these used 1.9 vCPU-hours."]}}